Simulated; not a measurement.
{"formula": "BaZnAl2", "space_group": "R3m", "property": "Bader charges", "method": {"name": "r²SCAN, with Bader's analysis of the density", "program": "our DFT code", "known_error": "In our tests on over 100 crystals, our DFT code's and VASP's mean charges of an element differed by 0.01 e in the median, and by about 0.3 e at most, in perchlorates, where our DFT code's match a calculation with all the electrons."}, "notes": ["Sites are numbered by element in the order of the structure's list, and are given only where an element's atoms differ by 0.05 e or more.", "A Bader charge is not an oxidation state: in a salt it's usually smaller, and in an alloy it also counts how the atoms share the space.", "Our own script averages the atoms' charges, and gives any maximum of the density on a bond between two like atoms of a non-metal or metalloid to those atoms.", "Electrons between the atoms, as in an electride, count as an atom's unless the density has a maximum there."], "values": {"mean_charges_e": {"Ba": 1.14, "Zn": -1.2, "Al": 0.03}, "charges_of_unlike_sites_e": {"Al1": 0.24, "Al2": -0.18}, "mean_basin_volumes_Å3": {"Ba": 31.1, "Zn": 26.4, "Al": 23.4}}, "structure": {"cell": {"a": 4.404, "c": 18.623}, "sites": [["Ba", "3a", 0, 0, 0], ["Zn", "3a", 0, 0, 0.1954], ["Al", "3a", 0, 0, 0.5183], ["Al", "3a", 0, 0, 0.7942]], "relaxed_in": "r²SCAN", "starting_structure": "a calculated one from the Alexandria database"}, "ground_state": {"method": "r²SCAN", "program": "our DFT code", "energy_above_hull_meV_per_atom": 91, "magnetic_order": "none"}, "run_times": {"this_property": ["Our DFT code, r²SCAN single point with Bader charges (4 atoms, 2,646 k-points): 43 s on 4 vCPUs (Intel Xeon)."]}}